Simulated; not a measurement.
{"formula": "Li2VCl4", "space_group": "Cmmm", "property": "magnetocrystalline anisotropy and orbital moments", "method": {"name": "r²SCAN with spin–orbit coupling, in the projected form, by second variation", "program": "dft", "known_error": "On insulators with first-row d³ or high-spin d⁵ ions in our tests, it missed the measured anisotropy by up to 0.35 meV per magnetic atom. On eight of those in the DFT code, second variation missed by up to 0.13 meV, which was half of that crystal's measured value, and gave the wrong sign for one with a tiny anisotropy. r²SCAN has no unique form for spins that can tilt. On 60 random magnets with small cells, in the DFT code but with older PAW data and coarser k-meshes, the spin–orbit part in its multicollinear form, which we trust less, differed from the projected form's by a median of 21%, and had the other sign for 6. In the projected form, second variation came within 10% of self-consistent runs for 56 of the 58 of those that had both."}, "notes": ["Spin–orbit coupling is added to the collinear state by second variation. In r²SCAN the spin moments within atomic spheres are V ±2.47 μB. This calculation leaves out the U, so its moments and gap differ from the ground state's. Without spin–orbit coupling, and on a rough k-mesh, the gap is about 2.8 eV.", "The anisotropy is for 0 K, and includes the dipolar energy. We haven't tested the orbital moments against measurements.", "The remaining notes are on the crystal's structure and ground state.", "In our tests on five chlorides and bromides, the gap in r²SCAN with a U was up to 1.5 eV too narrow.", "r²SCAN+U can choose the wrong magnetic order, or give one to a crystal that really has none."], "caution": "Some of these results are doubtful; see the notes after them.", "values": {"anisotropy_constant_MJ_per_m3": 0.0074, "anisotropy_energy_meV_per_magnetic_atom": 0.0063, "easy_axis": "a", "hard_axis": "c", "direction_is_clear_of_the_known_error": false, "orbital_moments_μB": {"spins along a": {"V": -0.022}, "spins along b": {"V": -0.022}}}, "structure": {"cell": {"a": 7.277, "b": 10.356, "c": 3.606}, "sites": [["Li", "4e", 0.25, 0.25, 0], ["V", "2c", 0.5, 0, 0.5], ["Cl", "4g", 0.2621, 0, 0], ["Cl", "4j", 0, 0.2593, 0.5]], "relaxed_in": "r²SCAN+U (U = 1 eV on V)", "starting_structure": "a calculated one from the Alexandria database"}, "ground_state": {"method": "r²SCAN+U", "program": "dft", "energy_above_hull_meV_per_atom": 0, "magnetic_order": "antiferromagnetic"}, "notes_on_the_results": {"notes": ["In the calculated order, spins are opposed in all of the V–V pairs at 3.61 Å. The real crystal's pattern can be another.", "The easiest direction comes out as a. Spins along b cost 0.0063 meV per magnetic atom more, and along c, the hardest, 0.0379. The barrier between the first two is K = 0.0074 MJ/m³. K is less than semilocal functionals usually miss by in an insulator, so which direction is easier isn't settled.", "In meV per magnetic atom, the energy along b less that along a is made of +0.0073 from spin–orbit coupling in second variation and −0.0010 from the dipolar fields between the atoms (without a sample's shape). Half the change in each element's spin–orbit energy is Li +0.0000, V +0.0066, Cl +0.0007. That splits what two elements cause together equally between them, and would add up to the first part if second order were exact.", "Orbital moments are means over a site's atoms, projected on orthogonalised (Löwdin) atomic orbitals, in second variation, and positive where parallel to the atom's spin.", "The dipolar part is summed over the spin density of the run without spin–orbit coupling. It leaves out each atom's field on itself, taking an atom to be all the points that lie nearest to it. With touching spheres as the atoms, it would be −0.0008 meV per magnetic atom, in place of −0.0010.", "In its projected form, r²SCAN sees the spin density only along the direction that is being tested, so a tilt of the spins away from that direction has no exchange field.", "The finest k-mesh has 384 points, with a smearing of 0.05 eV. The directions are compared by their free energies at that smearing. The PAW data and the cutoff, of 429 eV, are the defaults of the DFT code."]}, "run_times": {"this_property": ["r²SCAN single point (14 atoms, 48 k-points, spin-polarised): 15 s on 4 vCPUs (Intel Xeon).", "NumPy and SciPy, dipolar sum over the spin density: 11 s on 4 vCPUs (Intel Xeon).", "r²SCAN single point with force-theorem magnetic anisotropy, continued from the converged state (14 atoms, 48 k-points, 384-point k-mesh for the non-self-consistent bands, spin-polarised): 2.5 min on 4 vCPUs (Intel Xeon).", "Together these used 12 vCPU-minutes."]}}